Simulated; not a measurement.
{"formula": "LaRh3Ge2", "space_group": "Imma", "property": "electric field gradients and quadrupole couplings", "method": {"name": "r²SCAN", "program": "our DFT code", "known_error": "In our tests on 74 crystals, 83 quadrupole couplings of various elements lay typically 10% from the measured ones, and within 25% four times in five, though small ones can be far off."}, "notes": ["The gradients are for atoms at rest. Vzz is the tensor's principal value of largest size. A coupling is the size of eQVzz/h, for the isotope's tabulated quadrupole moment Q (Stone, IAEA, INDC(NDS)-0833, 2021). A site's number counts its element's sites in the structure's order."], "caution": "Some of these results are doubtful; see the notes after them.", "values": {"sites": {"La": {"Vzz_1e21_V_per_m2": 14.5, "asymmetry": 0.24, "Vzz_axis": "along a", "isotope": "139La", "quadrupole_coupling_size_MHz": 72.0, "highest_NQR_line_MHz": 15.3}, "Rh1": {"Vzz_1e21_V_per_m2": 1.67, "asymmetry": 0.89}, "Rh2": {"Vzz_1e21_V_per_m2": -1.21, "asymmetry": 0.56}, "Ge": {"Vzz_1e21_V_per_m2": -7.9, "asymmetry": 0.89, "isotope": "73Ge", "quadrupole_coupling_size_MHz": 37.5, "highest_NQR_line_MHz": 5.82}}}, "structure": {"cell": {"a": 7.401, "b": 9.885, "c": 5.707}, "sites": [["La", "4e", 0, 0.25, 0.7078], ["Rh", "4c", 0.25, 0.25, 0.25], ["Rh", "8f", 0.2809, 0, 0], ["Ge", "8h", 0, 0.0805, 0.2036]], "relaxed_in": "r²SCAN", "starting_structure": "a guess, made by putting other elements into another crystal's structure, and relaxing or resizing it with learned potentials"}, "ground_state": {"method": "r²SCAN", "program": "our DFT code", "energy_above_hull_meV_per_atom": 0, "magnetic_order": "none"}, "notes_on_the_results": {"notes": ["At Rh1, Rh2 and Ge, a coarser mesh of k-points may change the gradient by up to a quarter, or by 0.04 × 10²¹ V/m² where it is small.", "Where the asymmetry is near 1, Vzz's sign and axis say little.", "The remaining notes are on the crystal's structure and ground state.", "An estimate puts this formula's other structure higher. It rests on a stored DFT result in ABINIT's r²SCAN, shifted by a fit to the scale of our DFT code's r²SCAN. Only the shift depends on a structure that a learned potential relaxed."]}, "run_times": {"this_property": ["Our DFT code, r²SCAN single point with electric field gradients, 2 runs (12 atoms): 8 s (576 k-points) and 20 s (1,008 k-points) on 16 vCPUs."]}}